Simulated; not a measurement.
{"formula": "Tl3InCr2Se6", "space_group": "C2/m", "property": "orbital make-up of the electronic states", "method": {"name": "r²SCAN+rVV10, with Löwdin's projections of the states", "program": "our DFT code", "known_error": "In our tests on 61 crystals, our DFT code and VASP agreed within 0.05 eV on a centre and 1 point on a share nine times in ten, but another choice of orbitals often changes a share by 10 to 60% of itself, and typically moves a centre by 0.1 eV, or by 0.3 for an early metal's d and 0.7 for a metal's p."}, "notes": ["Our DFT code projects the states on free atoms' orbitals, made orthogonal by Löwdin's method, and our own script averages over energy, so counts and shares are approximate.", "A shell's centre is the mean energy of the middle 80% of its filled states, over all its element's atoms, and its marks are the means around their 10% and 90% points. Its count includes its share of the bonds, so a formally empty shell has one too.", "Energies are from the Fermi level, and states are counted down to −17 eV. A shell may have gaps between its marks, so its centre is a mean and needn't be a level. Weight in a distant band can pull a mark far out, and the centre too.", "Densities of states are of both spins, and are converged to about 5%, except beside narrow peaks and in dips. Those at the Fermi level are averaged over about 0.1 eV, so beside a steep edge they take in its tail.", "The rest of the states lies in shells that aren't named, such as most elements' outer s, or in no orbital, as between the atoms. Most metals' empty p shells aren't projected on, so their neighbours' counts and shares take in part of that weight.", "These states are calculated without spin–orbit coupling, which would split In 5p, Se 4p and Tl 6p.", "The remaining notes are on the crystal's structure and ground state.", "Without a U, r²SCAN+rVV10 can turn an insulating sulfide or selenide with moments into a metal, as r²SCAN did GaV₄S₈ in our tests, though most such metals had no gap in HSE06 either.", "r²SCAN+rVV10 can give a metal moments that are too large, or that the real one lacks, and can choose the wrong order."], "values": {"filled_shells": {"Tl 6s": {"electrons_per_atom": 1.8, "centre_eV": -5.44, "lower_mark_eV": -7.3, "upper_mark_eV": -1.8}, "Tl 6p": {"electrons_per_atom": 1.0, "centre_eV": null, "lower_mark_eV": null, "upper_mark_eV": -1.8}, "In 5s": {"electrons_per_atom": 1.0, "centre_eV": -6.58, "lower_mark_eV": -12.9, "upper_mark_eV": -3.5}, "In 5p": {"electrons_per_atom": 1.6, "centre_eV": null, "lower_mark_eV": null, "upper_mark_eV": -2.2}, "Cr 3d": {"electrons_per_atom": 4.7, "centre_eV": -2.62, "lower_mark_eV": -4.8, "upper_mark_eV": -1.5}, "Se 4p": {"electrons_per_atom": 4.6, "centre_eV": -3.12, "lower_mark_eV": -5.7, "upper_mark_eV": -1.3}}, "states_at_the_fermi_level_per_eV_per_atom": 0.047, "mean_states_per_eV_per_atom_in_ranges_from_the_fermi_level": {"−1.5 to 0 eV": 0.31, "−0.3 to 0 eV": 0.042, "0 to 0.3 eV": 0.1, "0 to 1.5 eV": 0.35}, "shares_at_the_fermi_level_percent": {"Se 4p": 38, "Cr 3d": 26, "Tl 6p": 19, "Tl 6s": 7, "In 5s": 3, "the rest": 6}, "states_at_the_fermi_level_per_eV_per_atom_of_its_element": {"Tl 6s": 0.014, "Tl 6p": 0.036, "In 5s": 0.017, "In 5p": 0.001, "Cr 3d": 0.074, "Se 4p": 0.036}}, "structure": {"cell": {"a": 6.684, "b": 11.574, "c": 7.856, "beta": 106.37}, "sites": [["Tl", "2a", 0, 0, 0], ["Tl", "4g", 0, 0.3412, 0], ["In", "2d", 0, 0.5, 0.5], ["Cr", "4h", 0, 0.167, 0.5], ["Se", "4i", 0.2086, 0, 0.6816], ["Se", "8j", 0.2394, 0.3236, 0.6892]], "relaxed_in": "r²SCAN+rVV10", "starting_structure": "a calculated one from the Alexandria database"}, "ground_state": {"method": "r²SCAN+rVV10", "program": "our DFT code", "energy_above_hull_meV_per_atom": 21, "magnetic_order": "ferromagnetic"}, "notes_on_the_results": {"notes": ["Part of Tl 6p lies far down, among the s bands, which pull its lower mark down to −13.5 eV, and can pull its centre too, which comes out at −5.52 eV, so neither is given as a value.", "Part of In 5p lies far down, among the s bands, which pull its lower mark down to −13.7 eV, and can pull its centre too, which comes out at −6.75 eV, so neither is given as a value.", "Within 1.5 eV of the Fermi level the density of states, per eV and atom and averaged over about 0.1 eV, is highest (0.77) at the lower end of that range. Within 1.5 eV of the Fermi level it is lowest (0.038) at −0.10 eV."]}, "run_times": {"this_property": ["Our DFT code, r²SCAN+rVV10 single point with density of states (12 atoms, 245 k-points, 1,296-point k-mesh for the density of states, spin-polarised): 3.3 min on 16 vCPUs (Intel Xeon)."]}}